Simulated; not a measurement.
{"formula": "MgSiO3", "space_group": "C2/c", "property": "point defect", "of": {"defect": "Si vacancy"}, "method": {"name": "HSE06 supercell at one k-point, with the atoms held where r²SCAN left them after a search in PBEsol, and corrected for its size", "program": "VASP 6.6.1, with our DFT code for the band gap and the permittivities, and pydefect 0.10.1 for the correction", "known_error": "This sort of defect wasn't checked systematically, but donors' levels deeper than 0.1 eV were 0.3 eV from measured ones on average, and anion vacancies' 0.5 eV; it binds localised holes less deeply than our study in r²SCAN, by up to 2 eV in the widest gaps."}, "notes": ["Charges from +2 to −4 were calculated, in a supercell of 80 atoms whose images lie 9.6 Å apart. There, at one mean-value k-point, away from Γ, VASP relaxed 70 defect structures with PBEsol, and then, with r²SCAN, the best at each charge that the defect held. A relaxation stops, often at its first step in the second functional, once it is predicted to gain under 4 meV more in the first or 8 meV in the second, and that gain is counted. One that runs out of steps may have up to 50 meV left. The size correction (after Kumagai and Oba) uses a static permittivity of 6.1 to 8.3 by axis.", "At a charge of −2 or above, the vacancy's holes can bond the anions around it in many ways. So further starting structures brought those anions together, or moved one towards the empty site. The most promising new structures, if any, were also relaxed in r²SCAN, and count where it finds them clearly lower. A still lower one isn't ruled out.", "Only the nearest neighbours are listed, so longer bonds may be left out.", "The remaining notes are on the crystal's structure and ground state.", "A real form can lie above another if it is made at high pressure or temperature. DFT can also misrank two forms, as r²SCAN puts rutile above anatase, and hcp Co above bcc.", "The gap in r²SCAN is typically 20 to 30% too narrow, by our tests."], "caution": "Some of these results are doubtful; see the notes after them.", "structure": {"cell": {"a": 9.39, "b": 8.818, "c": 4.993, "beta": 102.45}, "sites": [["Mg", "4e", 0, 0.0958, 0.25], ["Mg", "4e", 0, 0.7286, 0.25], ["Si", "8f", 0.2017, 0.4095, 0.2853], ["O", "8f", 0.1211, 0.2656, 0.1322], ["O", "8f", 0.1218, 0.0916, 0.6408], ["O", "8f", 0.1469, 0.4419, 0.5785]], "relaxed_in": "r²SCAN", "starting_structure": "a calculated one from the Materials Project"}, "values": {"host_band_gap_eV": 6.64, "stable_charges": null, "transition_levels": [{"charges": "+2/+1", "above_valence_band_eV": 1.06, "below_conduction_band_eV": 5.58}, {"charges": "+1/0", "above_valence_band_eV": 1.21, "below_conduction_band_eV": 5.42}, {"charges": "0/-1", "above_valence_band_eV": 2.68, "below_conduction_band_eV": 3.95}, {"charges": "-1/-3", "above_valence_band_eV": null, "below_conduction_band_eV": null}, {"charges": "-3/-4", "above_valence_band_eV": null, "below_conduction_band_eV": null}]}, "ground_state": {"method": "r²SCAN", "program": "our DFT code", "energy_above_hull_meV_per_atom": 9, "magnetic_order": "none"}, "notes_on_the_results": {"notes": ["VASP then ran HSE06 on seven of the defect's structures and on the perfect cell, with the atoms held. Those are the states that were stable in r²SCAN or might become so, and the hybrid hasn't tested any other charge. The valence-band top is the perfect cell's highest level, moved by r²SCAN's step from its k-point to the true top, and the gap of 6.6 eV is HSE06's by our DFT code.", "The study in r²SCAN has these doubts. The closed shell at a charge of −2 came out unstable beside a stable open one, from whose structure it wasn't started. So a lower form or spin of it may have been missed, and its energy and levels aren't settled. That charge may be the lowest in mid-gap, so the energy there isn't settled. By this method a hole also traps itself in the perfect crystal, by 0.91 eV, so no more than the rest of its depth binds it to the defect. The hybrid ran only on its structures, so a level beside a charge of −2 isn't settled here either.", "A hybrid can put a charge's structures and spins in another order than r²SCAN does, and tends to favour bonds between anions. So any other one that r²SCAN had relaxed was to be repeated too, if by r²SCAN's differences of energy it would come within 0.2 eV of being stable in HSE06, or within 0.8 eV where it has more such bonds than r²SCAN's choice. That added four runs, at a charge of +2, 0 and −3, but none of them changes the stable states.", "As the Fermi level rises through the gap, the defect's charge seems to go from +2 to +1, then 0, then −1, then −3, then −4. (+2/+1) lies 1.06 eV above the valence-band top and 5.58 eV below the conduction-band bottom. (+1/0) lies 1.21 eV above the valence-band top and 5.42 eV below the conduction-band bottom. (0/−1) lies 2.68 eV above the valence-band top and 3.95 eV below the conduction-band bottom. (−1/−3) isn't settled, and came out 3.81 eV above the valence-band top and 2.83 eV below the conduction-band bottom. It takes more than one electron at once (negative U), and there the charge −2 lies 0.24 eV higher.", "At a charge of −4, one Si atom nearby moves 1.8 Å, to lie between two empty sites, and then has 6 O at 1.74 to 1.96 Å. At a charge of −3, with one unpaired electron and 84% of the atoms' spin on one O, one Si atom nearby moves 1.9 Å, to lie between two empty sites, and then has 6 O at 1.68 to 1.95 Å. At a charge of −1, with one unpaired electron and 75% of the atoms' spin on one O, one O atom nearby moves 1.4 Å, into the empty site, and then has 1 O at 1.37 Å. At a charge of 0, one O atom nearby moves 1.6 Å, into the empty site, and then has 2 O at 1.43 to 1.51 Å. At a charge of +1, with one unpaired electron and 79% of the atoms' spin on two O, one O atom nearby moves 1.7 Å, into the empty site, and then has 2 O at 1.37 to 1.54 Å.", "At a charge of +2, HSE06 leaves a force of 1.1 eV/Å, net of any in the perfect cell, on an atom, so that state might gain up to some tenths of an eV by relaxing.", "The charge +1 is stable by only 0.07 eV, which is within this method's error, so it may not be stable at all. In the study in r²SCAN, the last hole at a charge of +2 is bound hardly more deeply, if at all, than one that traps itself in the perfect crystal, which gains 0.91 eV with its self-interaction avoided. So it may belong or pass to the host, and that charge may not be stable. HSE06 often makes so wide a gap too narrow, by a few tenths of an eV or, in the widest, by over 2 eV, so levels may lie further from one edge or both than is given, and one just inside the true gap may be missed.", "Separate calculations, on this crystal or similar ones, suggest that, at a charge of −2, −3 or −4, the vacancy may have a lower structure than this search found, in which an atom of another element has left its own site for the empty one. So the values that this is estimated to change most aren't given, and others may be off by some tenths of an eV. The other values and notes are for the structures that were found, which may persist behind a barrier that wasn't calculated.", "The remaining notes are on the crystal's structure and ground state.", "The crystal lies 9 meV per atom above another structure of this formula, a measured one (COD 1548551) in space group P2_1/c."]}, "run_times": {"this_property": ["Our DFT code, r²SCAN single point (20 atoms, 48 k-points): 9 s on 4 vCPUs (AMD EPYC).", "Our DFT code, HSE06 single point with band energies (20 atoms, 36 k-points, bands at 1 k-point): 38 s on 16 vCPUs (AMD EPYC).", "Our DFT code, r²SCAN single point with band energies (20 atoms, 90 k-points, bands at 4 k-points): 12 s on 4 vCPUs (AMD EPYC).", "Our DFT code, r²SCAN DFPT Γ-point phonons, permittivity and Born charges with their ground state (20 atoms, 48 k-points, further k-points of its own for the field's response): 43 s on 16 vCPUs (AMD EPYC).", "pydefect, finite-size charge corrections, 78 runs: 2 to 4 s each on 4 vCPUs, summing to 3.4 min.", "Its runs, timed or not, include those on the perfect crystal, and the semilocal search for the defect's structures."]}}